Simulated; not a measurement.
{"formula": "Cs3NaCr2O8", "space_group": "P-3m1", "property": "refractive index and optical absorption", "method": {"name": "r²SCAN by independent particles, moved to HSE06's gap, without excitons, local fields, phonons or spin–orbit coupling", "program": "dft", "known_error": "In our tests on 54 crystals with direct gaps over 1.2 eV, it missed the refractive index measured below the gap by 3% on average, while Abbe numbers were about a quarter too high, and absorption near the edge was often only half the measured."}, "notes": ["The chromate ion also absorbs light below this gap, by an excitation within the ion, so the gap is no edge of absorption. The onsets and the Abbe number are then too high, and the index too low.", "The onsets share the error of HSE06's gap. We have no test on chromates, and in our tests on 35 oxides of other early transition metals with wide gaps, HSE06 lay 1.0 eV above the measured edge of absorption on average.", "The remaining notes are on the crystal's structure and ground state.", "In a chromate or an alkali metal's vanadate, the gap in r²SCAN can be too wide, as four were by 15 to 23% in our tests."], "structure": {"cell": {"a": 6.166, "c": 8.122}, "sites": [["Cs", "1a", 0, 0, 0], ["Cs", "2d", "1/3", "2/3", 0.3218], ["Na", "1b", 0, 0, 0.5], ["Cr", "2d", "1/3", "2/3", 0.7551], ["O", "2d", "1/3", "2/3", 0.9549], ["O", "6i", 0.1878, 0.8122, 0.6858]], "relaxed_in": "r²SCAN", "starting_structure": "a calculated one, made by putting other elements into a structure from the Materials Project or the Crystallography Open Database and relaxing it with the learned potential PET-OMat"}, "values": {"refractive_index_at_long_wavelengths": 1.84, "electronic_permittivity": 3.4, "refractive_index_at_589_nm": 1.9, "refractive_index_at_589_nm_by_polarisation": {"across c": 1.89, "along c": 1.91}, "birefringence_at_long_wavelengths": 0.021, "birefringence_at_589_nm": 0.023, "abbe_number": 22, "onset_of_direct_absorption_at_1_per_μm_eV": 4.49, "onset_above_band_gap_eV": 0.0, "onset_of_direct_absorption_at_10_per_μm_eV": 4.63, "direct_absorption_at_589_nm_per_μm": 0, "efficiency_of_an_ideal_solar_cell_0.5_μm_thick_by_direct_absorption_percent": 0.0}, "ground_state": {"method": "r²SCAN", "program": "dft", "energy_above_hull_meV_per_atom": 4, "magnetic_order": "none"}, "notes_on_the_results": {"notes": ["Every transition is moved up by 1.17 eV, which makes the least direct gap 4.49 eV, as in HSE06. That is also its band gap.", "The transition across r²SCAN's least direct gap, at K, is weak: its Kane energy 2|p|²/m is 0.24 eV, as a mean over polarisations (0.00 across c and 0.71 along c). The first transition at that point whose mean Kane energy is 1 eV or more lies 2.20 eV higher.", "Some polarisation reaches 1 per μm at 4.49 eV, and at 4.58 eV all of them do, a spread of 0.09 eV. By axis, it is first reached at 4.58 eV across c and 4.49 eV along c.", "Up to 11 eV, the mean ε₂, smoothed by 0.1 eV, has 6 peaks, of which the lowest in energy and the most prominent are 6.9 at 4.9 eV, 4.2 at 6.7 eV, 4.6 at 7.8 eV and 3.9 at 9.7 eV."]}, "run_times": {"this_property": ["HSE06 single point with band energies (14 atoms, 18 k-points, bands at 2 k-points): 16 s on 16 vCPUs (AMD EPYC).", "r²SCAN single point with independent-particle optics (14 atoms, 100 k-points, 119 bands, k·p interpolation between the k-points): 60 s on 4 vCPUs (Intel Xeon).", "r²SCAN single point with independent-particle optics (14 atoms, 100 k-points, 1 k-point for the optics, 36 empty bands): 16 s on 4 vCPUs (AMD EPYC).", "Together these used 9.3 vCPU-minutes."]}}